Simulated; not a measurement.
{"formula": "SrRhAsF", "space_group": "P4/nmm", "property": "plasma frequency and Fermi velocity", "method": {"name": "r²SCAN", "program": "The DFT code and BoltzTraP2 26.3.1", "known_error": "In our tests on 28 metals, its plasma frequencies missed the measured ones by 13% in the median and were mostly too high, most of all in the magnets Fe and FeSn, at 1.7 and 2.6 times the measured."}, "notes": ["BoltzTraP2 interpolated the bands from 858 irreducible k-points. The sums over the Fermi surface are at 300 K, without spin–orbit coupling. The plasma frequency is Drude's, unscreened. All electrons are taken to have one mean free path λ, which isn't calculated. Correlations that make electrons heavier are left out.", "These are the figures of the magnetic order that is given, and can change much with that order."], "caution": "Some of these results are doubtful; see the notes after them.", "values": {"plasma_frequency_eV": 3.32, "rms_fermi_velocity_1e5_m_per_s": 4.98, "resistivity_times_mean_free_path_1e-16_ohm_m2": 22.9, "lowest_plasma_frequency_eV": 0.15, "highest_plasma_frequency_eV": 4.07, "resistivity_times_mean_free_path_along_best_axis_1e-16_ohm_m2": 15.3, "resistivity_times_mean_free_path_along_worst_axis_1e-16_ohm_m2": null, "spin_polarisation_of_current_percent": 22}, "structure": {"origin_choice": 2, "cell": {"a": 4.14, "c": 8.591}, "sites": [["Sr", "2c", 0.25, 0.25, 0.34], ["Rh", "2a", 0.75, 0.25, 0], ["As", "2c", 0.25, 0.25, 0.8482], ["F", "2b", 0.75, 0.25, 0.5]], "relaxed_in": "r²SCAN", "starting_structure": "a calculated one from the Alexandria database"}, "ground_state": {"method": "r²SCAN", "program": "dft", "energy_above_hull_meV_per_atom": 0, "magnetic_order": "ferromagnetic", "kind_of_order_is_decided_in_this_method": false}, "notes_on_the_results": {"notes": ["The plasma frequency is 4.07 eV in the ab plane and 0.15 along c, with a root mean square of 3.32.", "The resistivity times λ is 15.3 × 10⁻¹⁶ Ω m² in the ab plane and 11000 along c, with a harmonic mean of 22.9. A product of over 999 isn't given as a value, since it is only rough, and the k-mesh's noise can make it far too low.", "The mean plasma frequency is 2.60 eV for the majority spin and 2.07 eV for the minority spin, which add in squares. In these sums the two spins have 0.21 and 0.10 states per eV and atom, with root-mean-square velocities of 4.77 and 5.36 × 10⁵ m/s. With one relaxation time, the current's spin polarisation is 22%, in favour of the majority spin.", "A plasma frequency under 0.2 eV may be mostly the k-mesh's noise.", "The remaining notes are on the crystal's structure and ground state.", "The magnetic order is undecided, since the lowest states are too close to rank with confidence. DFT often gives a metal weak moments that the real one lacks, so this one's may not be real."]}, "run_times": {"this_property": ["r²SCAN single point with band energies, 7 runs (8 atoms, 576 k-points, spin-polarised): from 14 s (bands at 60 k-points) to 40 s (bands at 858 k-points) on 16 vCPUs (AMD EPYC), summing to 3.0 min.", "BoltzTraP2, band interpolation and Boltzmann transport, 4 runs (8 atoms, 8 bands): from 4 s (60 irreducible k-points) to 9 s (858 irreducible k-points) on 4 vCPUs (AMD EPYC), summing to 22 s.", "Together these used 49 vCPU-minutes."]}}